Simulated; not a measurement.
{"formula": "BiSbCl6", "space_group": "P1", "property": "refractive index and optical absorption", "method": {"name": "r²SCAN with spin–orbit coupling, by independent particles, with the shift that would give HSE06's gap without the coupling, and without excitons, local fields or phonons", "program": "dft", "known_error": "In our tests it missed 15 measured gaps of compounds of Tl, Pb or Bi by 0.4 eV on average, mostly too low, and eight refractive indices were 4% too high."}, "notes": ["Each transition is smeared by 0.1 eV, which limits how well an onset is placed.", "Local fields would lower the index and the absorption most for light polarised perpendicular to its layers. In our tests on four layered semiconductors, that index less the one within the layers was 0.2 to 0.6 too high, so a large birefringence may be half the real one, and a small one many times too small or of the wrong sign.", "The remaining notes are on the crystal's structure and ground state.", "Without spin–orbit coupling, the gap in r²SCAN+rVV10 of a compound of Pb, Bi or Po can be far wider than the real one, as it is in PbTe and Bi₂Te₃.", "With spin–orbit coupling a gap in r²SCAN+rVV10 is usually too narrow, so it needn't be nearer the real one than the gap without."], "caution": "The crystal's structure or ground state is in some doubt; see the notes after the results.", "values": {"refractive_index_at_long_wavelengths": 2.09, "electronic_permittivity": 4.36, "refractive_index_at_589_nm": 2.2, "refractive_index_at_589_nm_by_polarisation": {"at 24° from b": 2.07, "at 23° from c": 2.23, "at 22° from a": 2.31}, "birefringence_at_long_wavelengths": 0.176, "birefringence_at_589_nm": 0.246, "abbe_number": 11, "onset_of_direct_absorption_at_1_per_μm_eV": 2.99, "onset_above_band_gap_eV": 0.31, "onset_of_direct_absorption_at_10_per_μm_eV": 3.34, "direct_absorption_at_589_nm_per_μm": 0, "efficiency_of_an_ideal_solar_cell_0.5_μm_thick_by_direct_absorption_percent": 5.0}, "structure": {"cell": {"a": 5.525, "b": 5.758, "c": 8.477, "alpha": 108.88, "beta": 96.62, "gamma": 106.8}, "sites": [["Bi", "1a", 0, 0, 0], ["Sb", "1a", 0.9864, 1.0505, 0.506], ["Cl", "1a", 0.1258, 0.3788, 0.8963], ["Cl", "1a", 0.193, 0.3447, 0.3041], ["Cl", "1a", 0.5461, 1.0242, 0.9839], ["Cl", "1a", 0.411, 0.0333, 0.5504], ["Cl", "1a", 0.8416, 0.6981, 0.623], ["Cl", "1a", 0.8132, 0.7033, 0.2236]], "relaxed_in": "r²SCAN+rVV10", "starting_structure": "a calculated one from the Open Quantum Materials Database"}, "ground_state": {"method": "r²SCAN+rVV10", "program": "dft", "energy_above_hull_meV_per_atom": 47, "magnetic_order": "none"}, "notes_on_the_results": {"notes": ["Every transition is moved up by 0.51 eV, which without the coupling would make the least direct gap 3.59 eV, as in HSE06. The coupling narrows r²SCAN's least direct gap by 0.80 eV, to 2.28 eV, which the shift makes 2.78 eV. It narrows r²SCAN's band gap by 0.76 eV, and the same change turns the 3.44 eV in HSE06 into 2.68 eV.", "Some polarisation reaches 1 per μm at 2.85 eV, and at 3.19 eV all of them do, a spread of 0.33 eV. The first polarisation lies at 11° from a and the last at 46° from b, 88° apart.", "Up to 10 eV, the mean ε₂, smoothed by 0.1 eV, has a peak of 5.3 at 5.7 eV.", "Sunlight (AM1.5G) offers 4.2 mA/cm² above the band gap of 2.68 eV, of which a film 500 nm thick on a mirror, with no reflection at its front, absorbs 2.3 by direct transitions. With only the radiative loss of a perfect absorber with that gap, a film's efficiency would be 5.0%.", "Without the coupling, by the same functional and shift, absorption would reach 1 per μm at 3.59 eV, which is 0.15 eV above its band gap of 3.44 eV; the spread between polarisations would be 0.39 eV; the index at 589 nm would be 2.15; the Abbe number would be 15.6; a film's efficiency would be 0.8%.", "The remaining notes are on the crystal's structure and ground state.", "The crystal's relaxation moved far from the starting structure."]}, "run_times": {"this_property": ["r²SCAN single point (8 atoms, 48 k-points): 16 s on 4 vCPUs (Intel Xeon).", "r²SCAN single point (8 atoms, 168 k-points): 13 s on 16 vCPUs (Intel Xeon).", "r²SCAN single point with band energies (8 atoms, 48 k-points, bands at 154 k-points): 15 s on 16 vCPUs (Intel Xeon).", "r²SCAN single point with band energies, 3 runs (8 atoms, 48 k-points): from 13 s (bands at 15 k-points) to 25 s (bands at 66 k-points) on 4 vCPUs (Intel Xeon), summing to 58 s.", "HSE06 single point with band energies (8 atoms, 48 k-points, bands at 6 k-points): 33 s on 16 vCPUs (Intel Xeon).", "r²SCAN+SOC single point with band energies (8 atoms, 48 k-points, with a search for the band edges over many further k-points): 24 s on 16 vCPUs (Intel Xeon).", "r²SCAN+SOC single point with independent-particle optics (8 atoms, 120 k-points, 960-point k-mesh for the optics, 158 bands): 8.3 min on 16 vCPUs (Intel Xeon).", "r²SCAN single point with independent-particle optics (8 atoms, 120 k-points, 960-point k-mesh for the optics, 79 bands): 44 s on 16 vCPUs (AMD EPYC).", "r²SCAN single point with independent-particle optics (8 atoms, 75 k-points, 79 bands, k·p interpolation between the k-points): 44 s on 4 vCPUs (Intel Xeon).", "Together these used 2.9 vCPU-hours."]}}